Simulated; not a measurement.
{"material": "amorphous Al₇₇Y₁₂K₁₁ oxide", "nominal_atomic_percent": {"Al": 32.22, "K": 4.6, "O": 58.16, "Y": 5.02}, "how_its_cells_were_made": "The learned potential PET-MAD-S 1.6 cooled 6 melts of about 100 atoms (starting temperature 3100 to 3900 K) at 68 to 86 K/ps, with its pressure corrected to DFT's, to 45% of their starting temperature, and then to 300 K in a few ps. VASP, in r²SCAN+rVV10 without spin, then relaxed each glass's atoms and volume at 0 K. Springs kept the hot anions from pairing. So fast a quench leaves more disorder than a real glass has, and the composition may really crystallise or unmix.", "cell": "Number 2 of 6. One cell's values scatter about the glass's.", "atoms_in_the_cell": {"Al": 33, "K": 4, "O": 59, "Y": 5}, "structure": {"method": "A learned potential's quench, last relaxed in r²SCAN+rVV10 by our DFT code.", "cubic_cell_side_angstrom": 10.684, "positions_angstrom": {"Al": [[6.74, 6.47, 1.07], [2.8, 8.68, 3.95], [8.35, 3.9, 4.98], [7.32, 7.74, 6.11], [10.46, 7.91, 4.44], [3.26, 7.81, 9.32], [5.74, 2.96, 3.76], [8.03, 4.04, 2.45], [1.89, 2.98, 7.37], [0.1, 5.06, 4.67], [1.58, 8.78, 0.49], [2.67, 4.01, 5.09], [2.68, 4.7, 10.35], [1.64, 6.01, 2.58], [4.39, 1.79, 6.46], [6.74, 5.76, 8.28], [7.21, 1.16, 9.84], [7.91, 0.87, 2.33], [10.52, 0.02, 1.05], [4.87, 2.32, 0.56], [4.3, 6.13, 7.2], [3.32, 3.63, 2.53], [7.6, 2.69, 7.48], [2.97, 0.53, 2.07], [0.23, 5.12, 9.39], [10.16, 2.03, 8.99], [9.63, 6.54, 6.77], [8.45, 4.58, 10.01], [1.64, 5.88, 7.03], [4.91, 3.28, 8.75], [5.51, 9.74, 7.85], [7.64, 8.63, 3.04], [3.63, 6.83, 1.3]], "K": [[1.98, 9.46, 6.88], [10.56, 1.1, 5.04], [2.48, 0.73, 9.53], [9.05, 8.98, 8.83]], "O": [[3.81, 3.37, 10.32], [9.35, 8.52, 3.15], [2.98, 7.09, 3.11], [7.97, 5.76, 2.07], [6.66, 9.29, 6.63], [5.05, 5.02, 8.34], [4.29, 0.67, 0.83], [6.77, 7.81, 4.34], [1.89, 8.88, 9.46], [2.77, 2.39, 5.74], [8.4, 2.52, 5.98], [10.63, 1.36, 10.56], [2.3, 2.2, 2.22], [0.02, 6.34, 3.3], [9.57, 5.96, 10.26], [0.16, 6.29, 8.03], [8.45, 1.54, 8.64], [3.57, 10.19, 3.34], [6.32, 10.52, 9.18], [4.84, 8.54, 8.97], [4.09, 8.29, 5.07], [5.28, 1.66, 4.85], [4.41, 0.03, 6.86], [4.15, 4.08, 4.06], [7.43, 0.45, 0.71], [7.63, 4.23, 8.35], [0.65, 6.62, 5.64], [6.08, 2.49, 10.0], [1.16, 9.01, 4.4], [10.34, 9.1, 0.41], [9.9, 3.72, 9.15], [7.3, 2.4, 2.88], [8.03, 6.85, 7.62], [7.23, 8.2, 1.3], [6.94, 5.83, 10.13], [3.27, 5.41, 5.99], [2.91, 7.07, 7.73], [9.19, 8.01, 5.79], [4.96, 3.02, 2.11], [6.84, 4.39, 4.16], [5.87, 6.53, 6.52], [1.9, 4.55, 8.56], [0.72, 1.73, 7.81], [1.31, 7.16, 1.21], [5.86, 2.5, 7.36], [3.52, 2.47, 7.98], [8.64, 3.56, 0.83], [5.25, 6.49, 1.93], [9.7, 0.91, 2.32], [3.57, 8.54, 0.74], [1.0, 4.45, 0.26], [3.4, 6.31, 10.24], [1.58, 10.37, 1.37], [1.61, 4.47, 3.65], [9.24, 5.22, 5.66], [1.09, 4.2, 6.14], [7.06, 10.28, 3.23], [2.96, 5.08, 1.61], [9.55, 3.81, 3.56]], "Y": [[0.04, 2.96, 1.54], [5.57, 9.53, 0.35], [5.41, 10.08, 4.81], [9.73, 7.18, 1.37], [5.02, 6.37, 4.25]]}}, "density": {"method": "The volume that VASP's r²SCAN+rVV10 gave after the learned potential's quench.", "known_error": "It was 4% from the measured density (root mean square) in 45 oxide glasses and dense films.", "g_per_cm3": 3.32}, "thermal_conductivity": {"method": "Calculated by the harmonic theory of Allen and Feldman, in r²SCAN+rVV10 without spin, by our plane-wave PAW DFT code. That relaxed the cell's atoms again at its volume, to 0.003 eV/Å, and found its force constants by perturbation theory, at 500 eV and Γ. They were interpolated to 4×4×4 wavevectors, with the long-ranged forces of the Born charges. A mode's diffusivity sums its couplings to the others by the heat flux, and we gave that sum's delta function a Gaussian's standard deviation of 1.4 meV, which is four spacings of the lower half of the modes. The modes have Bose–Einstein statistics, and the structure is frozen at every temperature. Anharmonicity, the long free paths of sound waves, any electrons' heat and a film's interfaces are left out.", "known_error": "It usually reads low, and it failed its check on films. For about 55 bulk oxide glasses at room temperature, it gave a median 0.8 of the measured value, and 0.65 to 1.1 for eight in ten. About a quarter of those were measured as diffusivities, which we multiplied by our own heat capacities. For 19 oxide and nitride films the median was 0.8 too, but that range was 0.5 to 1.6, and it predicted the changes between one laboratory's films no better than assuming none. In–Zn and In–Ga–Zn oxides read 0.45 to 0.75, and no oxide of Hf or Zr could be checked. Other temperatures are nearly unchecked, and the cold values can be much lower still, as Si₃N₄'s was at 100 K.", "at_300_k_w_per_m_k": 1.14, "along_x_y_and_z_at_300_k_w_per_m_k": [1.25, 0.971, 1.21], "by_temperature_w_per_m_k": {"100 K": 0.448, "150 K": 0.697, "200 K": 0.891, "250 K": 1.04, "300 K": 1.14, "400 K": 1.28, "500 K": 1.36, "600 K": 1.41}}, "dielectric_response": {"method": "Perturbation theory in r²SCAN+rVV10 by our DFT code, on a shifted 2×2×2 mesh, with the ions' part from the harmonic modes at Γ. One soft mode can dominate that part in a cell.", "known_error": "These weren't themselves checked against measurements. In 356 oxide cells both constants were a median 2% above those of a method in VASP, whose static constant erred by about 25% against measured oxides. That one was 1.6 to 1.8 times too high for five of nine films with much La or Zr, and only 0.4 to 0.6 of the four highest measured constants, those of Nb₂O₅, SrTa₂O₆, LaLuO₃ and a bismuth borate.", "electronic_dielectric_constant": 2.83, "static_dielectric_constant": 9.34, "mean_born_charges_e": {"Al": 2.67, "K": 1.23, "O": -1.88, "Y": 3.53}}, "run_times": ["r²SCAN+rVV10 relaxation, perturbation theory with a field and Allen–Feldman sums in our DFT code (101 atoms): 394 s on 16 vCPUs (AMD EPYC)."]}